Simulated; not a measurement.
{"formula": "CaGeF4", "space_group": "Amm2", "property": "band gap under pressure", "method": {"name": "r²SCAN, from cells of slightly less and more volume with the shape and atoms relaxed, at 0 K", "program": "dft", "known_error": "In our tests of r²SCAN on nine mostly stiff crystals without moments, the gap's dE/d ln V was on average 1.0 eV from the measured one and its dE/dP 7 meV per GPa, though a soft crystal's error per GPa can be many times that."}, "notes": ["The remaining notes are on the crystal's structure and ground state.", "The gap of a halide in r²SCAN is typically 25 to 35% too narrow, by our tests."], "caution": "Some of these results are doubtful; see the notes after them.", "values": {"gap_slope_with_pressure_meV_per_GPa": -34.3, "gap_slope_with_log_volume_eV": 2.25, "least_direct_gap_slope_with_log_volume_eV": -0.6, "hydrostatic_bulk_modulus_GPa": 65.6}, "structure": {"cell": {"a": 5.389, "b": 5.519, "c": 5.682}, "sites": [["Ca", "2a", 0, 0, 0], ["Ge", "2b", 0.5, 0, 0.4354], ["F", "8f", 0.2461, 0.2309, 0.2675]], "relaxed_in": "r²SCAN", "starting_structure": "a calculated one from the Alexandria database"}, "ground_state": {"method": "r²SCAN", "program": "dft", "energy_above_hull_meV_per_atom": 149, "band_gap_eV": 4.32, "magnetic_order": "none"}, "notes_on_the_results": {"notes": ["With 2% less and more volume (steps of 0.02 in ln V), and the shape and atoms relaxed, the pressure changes by +1.39 and −1.24 GPa, which is a bulk modulus of 65.6 GPa. Each 1% of volume changes a by 0.22%, b by 0.32% and c by 0.46%.", "The r²SCAN gap changes by −47 meV when squeezed and by +43 meV when stretched, so dE/d ln V is 2.25 eV and dE/dP is −34.3 meV per GPa.", "The least direct gap changes by +10 meV when squeezed and by −14 meV when stretched, so its dE/d ln V is −0.60 eV and its dE/dP is 9.2 meV per GPa.", "A slope of under 1 eV in the volume is within the method's error, so even its sign is unsure."]}, "run_times": {"this_property": ["r²SCAN relaxation in a fixed cell, 6 runs (6 atoms, 500 k-points): from 18 s (2 steps) to 27 s (4 steps) on 4 vCPUs (AMD EPYC), summing to 2.2 min.", "r²SCAN single point with band energies, 3 runs (6 atoms, bands at 68 k-points): from 7 s (108 k-points) to 9 s (96 k-points) on 4 vCPUs (AMD EPYC), summing to 24 s.", "Together these used 11 vCPU-minutes."]}}